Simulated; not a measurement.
{"formula": "Sr4Ca4CuCo7O24", "space_group": "Cm", "property": "relaxed structure and formation energy", "method": {"name": "r²SCAN+U (U = 2.3 eV on Co)", "program": "dft", "known_error": "On oxides and halides with a U in our tests, it missed measured formation enthalpies by 0.03 eV per atom and volumes by 1% on average. Its competing phases and elements may have used any of our builds. Put on one zero, their energies agreed within 0.13 meV per atom in nine of ten, but about one magnetic run in fifty ended in another state."}, "notes": ["DFT took every step of the relaxation. No distortion of lower symmetry was looked for, except any that an order of spins or orbitals brings, so the crystal may be unstable against one.", "The hull is built from a list of measured and predicted phases of these elements, in the same method. Most of those were relaxed by a learned potential and then loosely by DFT, which in a few left the potential's cell as it was.", "The energies of the metals with a U, and of O₂, F₂ and Cl₂, each have a shift that is fitted to measured formation enthalpies.", "The states at the Fermi level are averaged over about 0.1 eV.", "A label such as Sr1 counts that element's sites, in the structure's order.", "r²SCAN binds monovalent Cu in oxides too weakly against divalent Cu and the metal, by about 0.1 eV for each Cu atom in our test against measurement. So it makes Cu₂O unstable against CuO and Cu, though the real one is stable.", "r²SCAN+U can choose the wrong magnetic order, or give one to a crystal that really has none."], "caution": "Some of these results are doubtful; see the notes after them.", "structure": {"cell": {"a": 10.796, "b": 10.694, "c": 7.562, "beta": 90.36}, "sites": [["Sr", "2a", 0, 0, 0], ["Sr", "2a", 0.4982, 0, 0.5036], ["Sr", "4b", 0.2509, 0.2475, 0.502], ["Ca", "2a", -0.0033, 0, 0.4999], ["Ca", "2a", 0.498, 0, 0.0014], ["Ca", "4b", 0.2459, 0.2446, 0.0022], ["Cu", "2a", 0.2488, 0, 0.2509], ["Co", "2a", 0.2494, 0, 0.7539], ["Co", "2a", 0.7499, 0, 0.7531], ["Co", "2a", 0.7488, 0, 0.2472], ["Co", "4b", 0.4989, 0.25, 0.7542], ["Co", "4b", 0.4984, 0.2504, 0.2496], ["O", "2a", 0.2197, 0, 0.5092], ["O", "2a", 0.2771, 0, 0.9969], ["O", "2a", 0.7697, 0, 0.9852], ["O", "2a", 0.729, 0, 0.5182], ["O", "4b", 0.1172, 0.3707, 0.7855], ["O", "4b", 0.1225, 0.1322, 0.2245], ["O", "4b", 0.1292, 0.1289, 0.7859], ["O", "4b", 0.1291, 0.3769, 0.2155], ["O", "4b", 0.374, 0.38, 0.2795], ["O", "4b", 0.3744, 0.1245, 0.7283], ["O", "4b", 0.3801, 0.1278, 0.2696], ["O", "4b", 0.3857, 0.3748, 0.7239], ["O", "4b", 0.5229, 0.2505, 0.5026], ["O", "4b", 0.464, 0.2501, 1.0001]], "relaxed_in": "r²SCAN+U (U = 2.3 eV on Co)", "before_relaxation": {"source": "a calculated one from the Materials Project", "space_group": "Cm", "cell": {"a": 10.819, "b": 10.817, "c": 7.612, "beta": 90.18}, "sites": [["Sr", "2a", 0, 0, 0], ["Sr", "2a", 0.497, 0, 0.5006], ["Sr", "4b", 0.2483, 0.2488, 0.5008], ["Ca", "2a", 0.0011, 0, 0.5007], ["Ca", "2a", 0.4954, 0, 0], ["Ca", "4b", 0.2489, 0.247, 0], ["Cu", "2a", 0.2485, 0, 0.25], ["Co", "2a", 0.2484, 0, 0.7519], ["Co", "2a", 0.7484, 0, 0.7523], ["Co", "2a", 0.7485, 0, 0.2487], ["Co", "4b", 0.4984, 0.2501, 0.7517], ["Co", "4b", 0.4985, 0.2501, 0.2486], ["O", "2a", 0.2453, 0, 0.5058], ["O", "2a", 0.251, 0, 0.9964], ["O", "2a", 0.7478, 0, 0.9921], ["O", "2a", 0.7495, 0, 0.5076], ["O", "4b", 0.1202, 0.372, 0.7546], ["O", "4b", 0.1212, 0.1275, 0.2486], ["O", "4b", 0.1231, 0.1257, 0.7531], ["O", "4b", 0.1257, 0.3773, 0.2435], ["O", "4b", 0.371, 0.3771, 0.2485], ["O", "4b", 0.3739, 0.1255, 0.757], ["O", "4b", 0.3757, 0.1274, 0.2426], ["O", "4b", 0.3763, 0.3716, 0.7526], ["O", "4b", 0.4981, 0.2523, 0.5019], ["O", "4b", 0.4988, 0.2482, 0.9988]]}}, "values": {"formation_energy_eV_per_atom": -1.832, "energy_above_hull_meV_per_atom": 117, "band_gap_eV": 0.0, "states_at_fermi_level_per_eV_per_atom": 0.17, "unenhanced_sommerfeld_coefficient_mJ_per_K2_per_mol_of_atoms": 0.41, "density_g_per_cm3": 5.21, "volume_Å3_per_atom": 10.91, "magnetic_order": "ferrimagnetic", "kind_of_order_is_decided_in_this_method": true, "net_moment_μB_per_formula_unit": 18.72, "dimensions_of_bonding": 3, "is_polar": true, "nearest_neighbours_Å": {"Co–O": 1.77, "Cu–O": 1.95, "Ca–O": 2.35, "Sr–O": 2.46}, "neighbours": {"Sr1 and Sr3": "12 O at 2.46 to 2.99 Å [distorted SrO₁₂ cuboctahedron]", "Sr2": "12 O at 2.49 to 3.01 Å [SrO₁₂ cuboctahedron]", "Ca1": "12 O at 2.41 to 2.93 Å [CaO₁₂ cuboctahedron]", "Ca2": "12 O at 2.39 to 2.94 Å [CaO₁₂ cuboctahedron]", "Ca3": "11 O at 2.35 to 2.95 Å [1 more O at 3.04 Å]", "Cu": "6 O (1 at 1.95, 4 at 1.97 and 1 at 1.98 Å) [CuO₆ octahedron]", "Co1, Co4 and Co5": "6 O at 1.82 to 1.98 Å [CoO₆ octahedron, angles 86 to 92°]", "Co2 and Co3": "6 O at 1.77 to 2.06 Å [CoO₆ octahedron, uneven bonds, angles 84 to 94°]", "O1": "1 Co at 1.88 Å, 1 Cu at 1.98 Å (Co–O–Cu 161°), 1 Ca at 2.41 Å and 3 Sr (2 at 2.67 and 1 at 3.01 Å)", "O2": "1 Co at 1.86 Å, 1 Cu at 1.95 Å (Co–O–Cu 162°), 3 Ca (1 at 2.39 and 2 at 2.64 Å) and 1 Sr at 2.99 Å", "O3": "2 Co at 1.77 and 2.00 Å (167° apart), 1 Sr at 2.49 Å and 3 Ca (2 at 2.75 and 1 at 2.94 Å)", "O4": "2 Co at 1.79 and 2.06 Å (167° apart), 3 Sr (1 at 2.49 and 2 at 2.71 Å) and 1 Ca at 2.89 Å", "O5 and O8": "2 Co at 1.83 to 2.01 Å (165 to 166° apart), 2 Ca at 2.49 to 2.53 Å and 2 Sr at 2.84 to 2.92 Å", "O6": "1 Co at 1.85 Å, 1 Cu at 1.97 Å (Co–O–Cu 168°), 2 Ca at 2.46 and 2.87 Å and 2 Sr at 2.57 and 2.79 Å", "O7, O9 and O12": "2 Co at 1.82 to 2.00 Å (165 to 166° apart), 2 Ca (1 at 2.40 to 2.48 and 1 at 2.89 to 2.95 Å) and 2 Sr at 2.55 to 2.83 Å", "O10": "2 Co at 1.91 Å (168° apart), 2 Sr at 2.53 and 2.54 Å and 2 Ca at 2.79 and 2.81 Å", "O11": "1 Co at 1.84 Å, 1 Cu at 1.97 Å (Co–O–Cu 171°), 2 Sr at 2.57 and 2.59 Å and 2 Ca at 2.76 and 2.78 Å", "O13": "2 Co at 1.92 and 1.93 Å (164° apart), 3 Sr (1 at 2.46, 1 at 2.69 and 1 at 2.94 Å) and 1 Ca at 2.68 Å", "O14": "2 Co at 1.90 and 1.92 Å (157° apart), 2 Ca at 2.35 and 2.70 Å and 1 Sr at 2.70 Å"}, "shortest_distances_of_other_pairs_Å": {"Ca–Co": 3.22, "Ca–Cu": 3.22, "Sr–Co": 3.26, "Sr–Cu": 3.26, "Sr–Ca": 3.73, "Co–Co": 3.74, "Cu–Co": 3.76, "Sr–Sr": 3.76, "Ca–Ca": 3.77}, "lowest_mixture_of_other_formulas": [{"formula": "CaCo2O4", "space_group": "Pmmn", "share_of_atoms": 0.613, "formation_energy_eV_per_atom": -1.879, "structure_is_from": "the Materials Project"}, {"formula": "SrO2", "space_group": "C2/c", "share_of_atoms": 0.3, "formation_energy_eV_per_atom": -2.196, "structure_is_from": "OQMD"}, {"formula": "CaCu2O4", "space_group": "I4_1/a", "share_of_atoms": 0.087, "formation_energy_eV_per_atom": -1.586, "structure_is_from": "the Materials Project"}], "energy_above_that_mixture_meV_per_atom": 117}, "notes_on_the_results": {"notes": ["Through its 12 O, Sr1 shares faces with 6 Ca, 1 Cu and 7 Co, and corners with 8 Sr and 4 Ca. Through its 12 O, Sr2 shares faces with 4 Sr, 2 Ca, 1 Cu and 7 Co, and corners with 12 Ca. Through its 12 O, Sr3 shares faces with 2 Sr, 4 Ca, 1 Cu and 7 Co, and corners with 8 Sr and 4 Ca. Through its 12 O, Ca1 shares faces with 6 Sr, 1 Cu and 7 Co, and corners with 4 Sr and 8 Ca. Through its 12 O, Ca2 shares faces with 2 Sr, 4 Ca, 1 Cu and 7 Co, and corners with 12 Sr. Through its 11 O, Ca3 shares faces with 4 Sr, 2 Ca, 1 Cu and 5 Co, edges with 2 Co, and corners with 4 Sr and 6 Ca. Through its 6 O, Cu shares faces with 4 Sr and 4 Ca, and corners with 6 Co. Through its 6 O, each Co shares faces with 4 Sr and 3 to 4 Ca, an edge with 0 to 1 Ca, and corners with 0 to 2 Cu and 4 to 6 Co (Co–O–Co 157 to 168°).", "Started from a learned potential's guess instead, DFT ends with 24 of the 40 atoms over 0.15 Å from the places that are given, by up to 0.77 Å for O, and with other spins. That is 25 meV lower for all 40 atoms together, though on another k-mesh.", "The formation energy is relative to fcc Sr (ferromagnetic in r²SCAN, unlike the real metal; the moments lower that metal by about 8 meV per Sr atom), fcc Ca, fcc Cu, Co's fitted energy and O₂'s fitted energy.", "The SrO₂ in the mixture lies 9 meV per atom below a measured form, which is in space group I4/mmm (COD 1010114).", "No other structure of this formula was found to lie lower.", "Occupations of the d shells' natural orbitals, out of 1 for each spin, with U = 2.3 eV on Co: Co1, majority 1.00 × 3, 0.84, 0.83 and minority 0.99, 0.49, 0.33, 0.24, 0.23; Co2, majority 1.00 × 3, 0.94, 0.81 and minority 0.98, 0.40, 0.31, 0.30, 0.21; Co3, majority 1.00 × 3, 0.92, 0.82 and minority 0.99, 0.41, 0.32, 0.27, 0.21; Co4, majority 1.00 × 3, 0.83, 0.80 and minority 0.99, 0.45, 0.31, 0.29, 0.27. Other sites are left out.", "The electrons with a U may settle in several states, and this is the lowest that a search found in this cell.", "The crystal comes out as a metal with its U, which suits insulators: a U favours moments, and an order of charges or orbitals that would open a gap can be missed."]}, "run_times": {"relaxation_and_ground_state": ["The learned potential PET-OMat, first guess at the structure, which DFT may not use (40 atoms): 22 s on 4 vCPUs (AMD EPYC).", "r²SCAN+U single point, 117 runs: from 21 s (40 atoms, 54 k-points, light settings) to 16 min (80 atoms, 120 k-points, spin-polarised) on 16 vCPUs, summing to 4.7 h.", "r²SCAN+U search for the lowest filling of the orbitals, 4 runs (spin-polarised, light settings): from 93 s to 35 min (both of those: 80 atoms, 4 k-points) on 16 vCPUs (Intel Xeon), summing to 53 min.", "r²SCAN+U search for the lowest filling of the orbitals (40 atoms, 8 k-points, spin-polarised, light settings): 3.0 min on 4 vCPUs (Intel Xeon).", "r²SCAN+U relaxation, 14 runs: from 2.9 min (40 atoms, 96 k-points, spin-polarised, 7 steps) to 39 min (80 atoms, 50 k-points, spin-polarised, 19 steps) on 16 vCPUs, summing to 3.6 h.", "r²SCAN+U single point, 22 runs (spin-polarised): from 3.0 min (40 atoms, 75 k-points, light settings) to 21 min (80 atoms, 36 k-points, light settings) on 16 vCPUs, summing to 3.4 h.", "r²SCAN+U single point, 3 runs (80 atoms, 36 k-points, spin-polarised, light settings): 15 to 26 min each on 32 vCPUs (Intel Xeon), summing to 58 min.", "r²SCAN+U single point with band energies, 2 runs (40 atoms, 240 k-points, spin-polarised): 2.3 min (bands at 10 k-points) and 9.5 min (bands at 131 k-points) on 16 vCPUs.", "Together these used 237 vCPU-hours."]}}